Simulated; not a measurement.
{"formula": "BiF3", "space_group": "Pnma", "property": "band gap under pressure", "method": {"name": "r²SCAN, from cells of slightly less and more volume with the shape and atoms relaxed, at 0 K", "program": "dft", "known_error": "In our tests of r²SCAN on nine mostly stiff crystals without moments, the gap's dE/d ln V was on average 1.0 eV from the measured one and its dE/dP 7 meV per GPa, though a soft crystal's error per GPa can be many times that."}, "notes": ["The slopes leave out spin–orbit coupling, which can change them.", "The remaining notes are on the crystal's structure and ground state.", "A crystal with this formula and space group has been made, but this one began from another, predicted structure, and needn't have the same arrangement of atoms.", "Without spin–orbit coupling, the gap in r²SCAN of a compound of Pb, Bi or Po can be far wider than the real one, as it is in PbTe and Bi₂Te₃.", "With spin–orbit coupling a gap in r²SCAN is usually too narrow, so it needn't be nearer the real one than the gap without."], "caution": "Some of these results are doubtful; see the notes after them.", "structure": {"cell": {"a": 7.277, "b": 4.09, "c": 7.132}, "sites": [["Bi", "4c", 0.2239, 0.25, 0.1049], ["F", "4c", 0.0589, 0.25, 0.3695], ["F", "4c", 0.2084, 0.25, 0.7607], ["F", "4c", 0.4058, 0.25, 0.4685]], "relaxed_in": "r²SCAN", "starting_structure": "a calculated one from the Open Quantum Materials Database"}, "values": {"gap_slope_with_pressure_meV_per_GPa": null, "gap_slope_with_log_volume_eV": null, "least_direct_gap_slope_with_log_volume_eV": -1.62, "hydrostatic_bulk_modulus_GPa": 65.1}, "ground_state": {"method": "r²SCAN", "program": "dft", "energy_above_hull_meV_per_atom": 21, "band_gap_eV": 5.9, "band_gap_with_spin_orbit_eV": 4.8, "magnetic_order": "none"}, "notes_on_the_results": {"notes": ["With 2% less and more volume (steps of 0.02 in ln V), and the shape and atoms relaxed, the pressure changes by +1.43 and −1.18 GPa, which is a bulk modulus of 65.1 GPa. Each 1% of volume changes a by 0.34%, b by 0.20% and c by 0.46%.", "The r²SCAN gap changes by +41 meV when squeezed and by −55 meV when stretched. Those make no single slope, as the bottom of the conduction bands moves to another k-point when squeezed. The squeezed side alone gives a dE/d ln V of −2.06 eV and the stretched side −2.75, and neither counts as a result.", "The least direct gap changes by +34 meV when squeezed and by −31 meV when stretched, so its dE/d ln V is −1.62 eV and its dE/dP is 24.9 meV per GPa.", "The remaining notes are on the crystal's structure and ground state.", "The crystal lies 21 meV per atom above another structure of this formula, in space group Pnma too but with its atoms arranged differently."]}, "run_times": {"this_property": ["r²SCAN relaxation in a fixed cell, 8 runs (16 atoms, 192 k-points): from 8 s (3 steps) to 41 s (6 steps) on 16 vCPUs, summing to 2.5 min.", "r²SCAN single point with band energies, 3 runs (16 atoms): from 20 s (48 k-points, bands at 57 k-points) to 21 s (54 k-points, bands at 57 k-points) on 4 vCPUs (Intel Xeon), summing to 62 s.", "Together these used 45 vCPU-minutes."]}}